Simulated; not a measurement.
{"formula": "Ca3CuON2", "space_group": "P4/mmm", "property": "relaxed structure and formation energy", "method": {"name": "r²SCAN", "program": "dft", "known_error": "On compounds other than oxides and halides in our tests, it missed measured formation enthalpies by 0.06 eV per atom and volumes by 1.6% on average. Its competing phases and elements may have used any of our builds. Put on one zero, their energies agreed within 0.13 meV per atom in nine of ten, but about one magnetic run in fifty ended in another state."}, "notes": ["A learned potential took the relaxation's first steps, and DFT finished it. No distortion of lower symmetry was looked for, except any that an order of spins or orbitals brings, so the crystal may be unstable against one.", "The hull is built from a list of measured and predicted phases of these elements, in the same method. Most of those were relaxed by a learned potential and then loosely by DFT, which in a few left the potential's cell as it was.", "In our tests the cohesive energies of 22 transition metals missed by 0.4 eV per atom on average, and a compound carries its elements' errors in proportion.", "The states at the Fermi level are averaged over about 0.1 eV.", "A label such as Ca1 counts that element's sites, in the structure's order.", "The formation energy is relative to fcc Ca, fcc Cu, O₂ molecules and N₂ molecules.", "Our list of phases has no other structure of this formula, so none was compared.", "r²SCAN can give a metal moments that are too large, or that the real one lacks, and can choose the wrong order."], "values": {"formation_energy_eV_per_atom": -1.418, "energy_above_hull_meV_per_atom": 28, "cohesive_energy_eV_per_atom": 4.64, "band_gap_eV": 0.0, "states_at_fermi_level_per_eV_per_atom": 0.29, "unenhanced_sommerfeld_coefficient_mJ_per_K2_per_mol_of_atoms": 0.69, "density_g_per_cm3": 3.64, "volume_Å3_per_atom": 14.86, "magnetic_order": "antiferromagnetic", "kind_of_order_is_decided_in_this_method": true, "net_moment_μB_per_formula_unit": 0.0, "dimensions_of_bonding": 3, "is_polar": false, "nearest_neighbours_Å": {"Cu–N": 1.79, "Ca–O": 2.33}, "neighbours": {"Ca1": "4 O at 2.47 Å and 2 N at 2.47 Å [CaO₄N₂ octahedron]", "Ca2": "1 O at 2.33 Å and 4 N at 2.47 Å [CaON₄ square pyramid]", "Cu": "2 N at 1.79 Å (180° apart)", "O": "6 Ca (2 at 2.33 and 4 at 2.47 Å)", "N": "1 Cu at 1.79 Å and 5 Ca at 2.47 Å"}, "shortest_distances_of_other_pairs_Å": {"Ca–Cu": 3.14, "Ca–Ca": 3.4, "Cu–Cu": 3.49}, "lowest_mixture_of_other_formulas": [{"formula": "CaCuN", "space_group": "P4_2/mmc", "share_of_atoms": 0.429, "formation_energy_eV_per_atom": -0.658, "structure_is_from": "Alexandria"}, {"formula": "CaN", "space_group": "C2/m", "share_of_atoms": 0.286, "formation_energy_eV_per_atom": -0.856, "structure_is_by_analogy": true}, {"formula": "CaO", "space_group": "Fm-3m", "share_of_atoms": 0.286, "formation_energy_eV_per_atom": -3.219, "structure_is_from": "the Materials Project"}], "energy_above_that_mixture_meV_per_atom": 28}, "structure": {"cell": {"a": 3.492, "c": 8.535}, "sites": [["Ca", "1a", 0, 0, 0], ["Ca", "2h", 0.5, 0.5, 0.2735], ["Cu", "1b", 0, 0, 0.5], ["O", "1c", 0.5, 0.5, 0], ["N", "2g", 0, 0, 0.2898]], "relaxed_in": "r²SCAN", "before_relaxation": {"source": "a calculated one, made by putting other elements into a structure from the Materials Project or the Crystallography Open Database and relaxing it with the learned potential PET-OMat", "space_group": "P4/mmm", "cell": {"a": 3.516, "c": 8.615}, "sites": [["Ca", "1a", 0, 0, 0], ["Ca", "2h", 0.5, 0.5, 0.2748], ["Cu", "1b", 0, 0, 0.5], ["O", "1c", 0.5, 0.5, 0], ["N", "2g", 0, 0, 0.2889]]}}, "notes_on_the_results": {"notes": ["Through its 4 O and 2 N, Ca1 shares edges with 12 Ca, and corners with 4 Ca (Ca–O–Ca 180°). Through its 1 O and 4 N, Ca2 shares edges with 8 Ca, and corners with 5 Ca (Ca–O/N–Ca 174 to 180°). That count leaves out Cu.", "Its electrons could fill whole bands, but these overlap the next by at least 0.99 eV."]}, "run_times": {"relaxation_and_ground_state": ["r²SCAN single point, 20 runs: from 7 s (7 atoms, 294 k-points, light settings) to 42 s (7 atoms, 784 k-points, spin-polarised) on 4 vCPUs (Intel Xeon), summing to 5.6 min.", "r²SCAN single point (14 atoms, 392 k-points, spin-polarised): 7 s on 16 vCPUs (AMD EPYC).", "r²SCAN relaxation, 2 runs (spin-polarised): 6 s (7 atoms, 384 k-points, 4 steps) and 12 s (14 atoms, 392 k-points, 5 steps) on 16 vCPUs (AMD EPYC).", "r²SCAN single point with band energies (14 atoms, 392 k-points, bands at 123 k-points, spin-polarised): 17 s on 16 vCPUs (AMD EPYC).", "Together these used 34 vCPU-minutes."]}}